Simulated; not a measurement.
{"formula": "Ti2FeRu", "space_group": "Fm-3m", "property": "Mössbauer parameters", "of": {"nucleus": "99Ru"}, "method": {"name": "r²SCAN", "program": "dft", "known_error": "In our tests its isomer shifts missed 11 measured ones by 0.06 mm/s on average, of a range of 1.9."}, "notes": ["The parameters are for atoms at rest. Velocities are for the γ ray of 89.4 keV.", "The isomer shift is against Ru metal, from the density at the nucleus by a straight line that is fitted to the measured shifts of 11 sites. Four of those are complex ions, which we calculated in salts of our own choice.", "The remaining notes are on the crystal's structure and ground state.", "r²SCAN puts the magnetic metals Cr, Fe and Co too low in energy beside many of their compounds, so one that has been made can seem unstable, most of all where that element is among its competing phases."], "structure": {"cell": {"a": 6.016}, "sites": [["Ti", "8c", 0.25, 0.25, 0.25], ["Fe", "4a", 0, 0, 0], ["Ru", "4b", 0.5, 0.5, 0.5]], "relaxed_in": "r²SCAN", "starting_structure": "a calculated one from the Alexandria database"}, "values": {"sites": {"Ru": {"isomer_shift_mm_per_s": 0.17, "quadrupole_coupling_mm_per_s": 0}}}, "ground_state": {"method": "r²SCAN", "program": "dft", "energy_above_hull_meV_per_atom": 21, "magnetic_order": "none"}, "notes_on_the_results": {"notes": ["By Löwdin's projections, Ru's d orbitals hold 7.45 electrons. These counts move charge from anions to cations, so they compare only between sites with like neighbours, and to about 0.03 electron."]}, "run_times": {"this_property": ["r²SCAN single point with electric field gradients, 2 runs (4 atoms): 10 s (19×19×19 k-mesh) and 20 s (26×26×26 k-mesh) on 4 vCPUs (AMD EPYC).", "r²SCAN single point (4 atoms, 16×16×16 k-mesh): 10 s on 4 vCPUs (AMD EPYC).", "Together these used 2.7 vCPU-minutes."]}}